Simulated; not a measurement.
{"formula": "LaCo2Ni3", "space_group": "Pmma", "property": "magnetic moments under pressure", "method": {"name": "r²SCAN, from cells of slightly less and more volume with the shape and atoms relaxed, at 0 K", "program": "dft", "known_error": "In our tests of r²SCAN on three strongly magnetic metals, the net moment's fall with pressure was within 12% of the measured one in two of them, but three times too small in YFe₂, and in 29 crystals whose d ln m/d ln V was 1 or more, another meta-GGA found no magnetic order in half, and typically differed by a factor of two in the rest."}, "notes": ["The remaining notes are on the crystal's structure and ground state.", "r²SCAN puts the magnetic metals Cr, Fe and Co too low in energy beside many of their compounds, so one that has been made can seem unstable, most of all where that element is among its competing phases.", "r²SCAN can give a metal moments that are too large, or that the real one lacks, and can choose the wrong order."], "caution": "The crystal's structure or ground state is in some doubt; see the notes after the results.", "structure": {"cell": {"a": 8.65, "b": 3.959, "c": 5.039}, "sites": [["La", "2e", 0.25, 0, 0.2114], ["Co", "4i", 0.087, 0, 0.7062], ["Ni", "2b", 0, 0.5, 0], ["Ni", "2d", 0, 0.5, 0.5], ["Ni", "2f", 0.25, 0.5, 0.7409]], "relaxed_in": "r²SCAN", "starting_structure": "a calculated one from the Alexandria database"}, "values": {"log_moment_slope_with_log_volume": 0.7, "hydrostatic_bulk_modulus_GPa": 120}, "ground_state": {"method": "r²SCAN", "program": "dft", "energy_above_hull_meV_per_atom": 93, "magnetic_order": "ferromagnetic"}, "notes_on_the_results": {"notes": ["With 2% less and more volume (steps of 0.02 in ln V), and the shape and atoms relaxed, in the same magnetic order, the pressure changes by +2.53 and −2.28 GPa, which is a bulk modulus of 120 GPa. Each 1% of volume changes a by 0.27%, b by 0.24% and c by 0.48%.", "The integral of the spin density's size, which is 1.02 μB per atom, changes by −1.48% when squeezed and by +1.34% when stretched, so d ln m/d ln V is 0.70. The net moment changes by −0.050 and +0.051 μB per formula unit.", "The remaining notes are on the crystal's structure and ground state.", "The crystal's relaxation began in space group P6/mmm with 6 atoms in the primitive cell, and didn't keep that symmetry.", "Another structure of this formula, one built by analogy with a form of LaNi₃Rh₂, in space group Cmmm, lies 42 meV per atom below the crystal."]}, "run_times": {"this_property": ["r²SCAN relaxation in a fixed cell, 8 runs (24 atoms, 280 k-points, spin-polarised): from 97 s (3 steps) to 4.4 min (4 steps) on 16 vCPUs, summing to 20 min."]}}